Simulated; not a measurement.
{"formula": "Y4Zr2Sn3N3", "space_group": "C2/c", "property": "Mössbauer parameters", "of": {"nucleus": "119Sn"}, "method": {"name": "r²SCAN", "program": "dft", "known_error": "In our tests its isomer shifts missed 27 measured ones by 0.12 mm/s on average, and its splittings were typically a quarter off, and too large for tin(II)."}, "notes": ["The parameters are for atoms at rest. Velocities are for the γ ray of 23.87 keV. The splitting has the sign of eQVzz, for the excited level's tabulated quadrupole moment Q of −132 mb (Stone, IAEA, INDC(NDS)-0833, 2021). A site's number counts its element's sites in the structure's order.", "The isomer shift is against CaSnO₃ or SnO₂, from the density at the nucleus by a straight line that is fitted to the measured shifts of 27 sites. How well it ranks similar crystals hasn't been tested.", "Spin–orbit coupling is left out, which can move the gradients at and beside Sn. In our tests it moved some heavy elements' by next to nothing, and Bi's in Bi₂Se₃ by over half."], "values": {"sites": {"Sn1": {"isomer_shift_mm_per_s": 2.09, "quadrupole_splitting_mm_per_s": 2.47, "Vzz_1e21_V_per_m2": -29.8, "asymmetry": 0.1, "Vzz_axis": "at 90° to its shortest bond (to Sn)"}, "Sn2": {"isomer_shift_mm_per_s": 2.1, "quadrupole_splitting_mm_per_s": 2.48, "Vzz_1e21_V_per_m2": -29.9, "asymmetry": 0.05, "Vzz_axis": "at 90° to its shortest bond (to Sn)"}}, "mean_isomer_shift_mm_per_s": 2.09}, "structure": {"cell": {"a": 10.447, "b": 6.047, "c": 15.259, "beta": 103.33}, "sites": [["Y", "8f", 0.1137, 0.0785, 0.0893], ["Y", "8f", 0.2175, 0.0861, 0.4107], ["Zr", "8f", 0.0592, 0.415, 0.9225], ["Sn", "4e", 0, 0.8776, 0.25], ["Sn", "8f", 0.1476, 0.436, 0.2487], ["N", "4c", 0.25, 0.25, 0], ["N", "8f", 0.0797, 0.2601, 0.5]], "relaxed_in": "r²SCAN", "starting_structure": "a calculated one from the Open Quantum Materials Database"}, "ground_state": {"method": "r²SCAN", "program": "dft", "energy_above_hull_meV_per_atom": 124, "magnetic_order": "none"}, "notes_on_the_results": {"notes": ["By Löwdin's projections, Sn1's valence shell holds 1.43 s and 2.90 p electrons, of which the p orbital along the axis of Vzz holds 1.23 electrons, and the two across it 0.83 each on average; Sn2's valence shell holds 1.43 s and 2.90 p electrons, of which the p orbital along the axis of Vzz holds 1.23 electrons, and the two across it 0.83 each on average. These counts move charge from anions to cations, so they compare only between sites with like neighbours, and to about 0.03 electron. In our tests such counts followed large changes of a gradient, but not always those of about 10%. In a few test crystals an s electron was worth about +3.6 mm/s of shift, and a p electron −0.4."]}, "run_times": {"this_property": ["r²SCAN single point with electric field gradients, 2 runs (24 atoms): 44 s (192 k-points) and 56 s (432 k-points) on 16 vCPUs (Intel Xeon).", "r²SCAN single point (24 atoms, 192 k-points): 47 s on 16 vCPUs (Intel Xeon).", "Together these used 39 vCPU-minutes."]}}